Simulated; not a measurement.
{"formula": "HfC", "space_group": "Fm-3m", "property": "relaxed structure and ground state", "method": {"name": "PBE", "program": "dft", "in_general": "The crystal is relaxed with density functional theory in a plane-wave PAW code, using PBE, a GGA functional, with spin. DFT starts from a learned potential's guess (PET-MAD or PET-OMat) where that lies near the starting structure, and from the starting structure too where the guess goes far. A few collinear magnetic orders are tried wherever a moment survives, and the relaxation keeps the starting symmetry unless such an order lowers it. All this is at 0 K, for perfectly ordered crystals, without zero-point energy, spin–orbit coupling, a Hubbard U or long-range dispersion forces."}, "structure": {"cell": {"a": 4.651}, "sites": [["Hf", "4a", 0, 0, 0], ["C", "4b", 0.5, 0.5, 0.5]], "relaxed_in": "PBE", "starting_structure": "a calculated one from the Materials Project", "before_relaxation": {"space_group": "Fm-3m", "cell": {"a": 4.634}, "sites": [["Hf", "4a", 0, 0, 0], ["C", "4b", 0.5, 0.5, 0.5]]}}, "values": {"volume_Å3_per_atom": 12.58, "density_g_per_cm3": 12.58, "formation_energy_eV_per_atom": -0.918, "band_gap_eV": 0.0, "magnetic_order": "none"}, "notes_on_the_results": {"notes": ["Relaxed HfC: space group Fm-3m, 2 atoms in the primitive cell, 12.58 Å³ per atom, 12.58 g/cm³", "Neighbours: Hf has 6 C at 2.33 Å and 12 Hf at 3.29 Å [HfC₆ octahedron]. C has 6 Hf at 2.33 Å.", "Formation energy: −0.918 eV per atom, from hcp Hf (space group P6_3/mmc) and graphite (space group P6_3/mmc).", "Magnetism: no moments. No lower state came from starting with parallel spins.", "Band gap (PBE): none, so it is a metal. Its electrons could fill whole bands, but these overlap the next by at least 1.45 eV. The density of states at the Fermi level, averaged over about 0.1 eV, is 0.14 per eV per atom."]}, "run_times": {"this_calculation": ["PBE single point, 4 runs (2 atoms): from 1 s (7×7×7 k-mesh, spin-polarised) to 3 s (13×13×13 k-mesh, spin-polarised, light settings) on 4 vCPUs, summing to 7 s.", "PBE relaxation, 2 runs (2 atoms, 4 steps): 5 s (15×15×15 k-mesh) and 7 s (20×20×20 k-mesh) on 4 vCPUs.", "PBE single point with band energies (2 atoms, 12×12×12 k-mesh, bands at 256 k-points): 3 s on 4 vCPUs (Intel Xeon).", "Together these used 88 vCPU-seconds."]}}